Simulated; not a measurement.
{"formula": "BiMgTeO6", "space_group": "P-31c", "property": "band gap", "method": {"name": "HSE06, without phonons or spin–orbit coupling, but for the values that name the coupling", "program": "dft", "known_error": "In our tests HSE06 closed several narrow gaps, of up to 0.3 eV, and an optical one of 0.75 eV. A zero can also be false where the real crystal has a lower symmetry."}, "notes": ["The calculation keeps the crystal's symmetry, so it could miss a gap that needs orbitals or charges to order, or atoms to pair.", "The remaining notes are on the crystal's structure and ground state.", "By the formula's charges, its Bi or Te has a partly filled s shell, so in the real crystal those ions may split into two valences and open a gap. In our tests BaBiO₃, SrBiO₃ and BiO₂ were metals with one Bi site, but had gaps in lower forms with two."], "values": {"band_gap_eV": 0.0, "band_gap_with_spin_orbit_eV": 0.0}, "structure": {"cell": {"a": 5.231, "c": 9.376}, "sites": [["Bi", "2b", 0, 0, 0], ["Mg", "2c", "1/3", "2/3", 0.25], ["Te", "2d", "2/3", "1/3", 0.25], ["O", "12i", 0.0186, 0.3667, 0.6368]], "relaxed_in": "r²SCAN", "starting_structure": "a calculated one from the Alexandria database"}, "ground_state": {"method": "r²SCAN", "program": "dft", "energy_above_hull_meV_per_atom": 57, "band_gap_eV": 0.0, "band_gap_with_spin_orbit_eV": 0.0, "magnetic_order": "none"}, "notes_on_the_results": {"notes": ["The valence and conduction bands overlap, by at least 0.37 eV.", "When HSE06 is made self-consistent with spin–orbit coupling, any gap is still under 0.05 eV."]}, "run_times": {"this_property": ["HSE06 single point with band energies (18 atoms, 75 k-points, bands at 10 k-points): 3.0 min on 16 vCPUs (AMD EPYC).", "HSE06+SOC single point with band energies (18 atoms, 75 k-points, bands at 2 k-points): 4.5 min on 32 vCPUs (AMD EPYC).", "Together these used 3.2 vCPU-hours."]}}